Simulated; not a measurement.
{"formula": "Cs2VCl4", "space_group": "I4/mmm", "property": "effective masses", "method": {"name": "r²SCAN+U+rVV10 without spin–orbit coupling or phonons, as the bare bands' conductivity masses, averaged over each edge's carriers at 300 K", "program": "The DFT code and BoltzTraP2 26.3.1"}, "notes": ["A carrier's mass is the harmonic mean over directions.", "The distance to the next band is the least at one k-point, among the states within 0.1 eV of the edge.", "The moments are held in their order, which a real crystal may have lost at 300 K. Another order, even of nearly the same energy, can halve or double a heavy mass.", "Values are capped at 50 mₑ. A heavier mass is only rough, and the interpolation's noise can make it far too light.", "These masses can depend strongly on the U, and with the same U two codes differed by a quarter in one of our tests. Real carriers in such a crystal may hop as small polarons, which are left out.", "The remaining notes are on the crystal's structure and ground state.", "In our tests on five chlorides and bromides, the gap in r²SCAN with a U was up to 1.5 eV too narrow.", "r²SCAN+U+rVV10 can choose the wrong magnetic order, or give one to a crystal that really has none."], "caution": "Some of these results are doubtful; see the notes after them.", "values": {"electron_mass_mₑ": 1.7, "electron_masses_by_direction_mₑ": {"in the ab plane": 1.1, "along c": "over 50"}, "electron_density_of_states_mass_mₑ": 3.6, "effective_density_of_conduction_states_at_300_K_per_cm3": 1.7e+20, "distance_to_the_next_conduction_band_of_its_spin_eV": 0.23, "hole_mass_mₑ": 26, "hole_masses_by_direction_mₑ": {"in the ab plane": 19, "along c": "over 50"}, "hole_density_of_states_mass_mₑ": 21, "effective_density_of_valence_states_at_300_K_per_cm3": 2.4e+21, "distance_to_the_next_valence_band_of_its_spin_eV": 0.0}, "structure": {"cell": {"a": 5.044, "c": 16.782}, "sites": [["Cs", "4e", 0, 0, 0.3552], ["V", "2a", 0, 0, 0], ["Cl", "4c", 0, 0.5, 0], ["Cl", "4e", 0, 0, 0.1494]], "relaxed_in": "r²SCAN+U+rVV10 (U = 1 eV on V)", "starting_structure": "a calculated one from the Alexandria database"}, "ground_state": {"method": "r²SCAN+U+rVV10", "program": "dft", "energy_above_hull_meV_per_atom": 23, "magnetic_order": "antiferromagnetic"}, "notes_on_the_results": {"notes": ["Electrons: 1.11 mₑ in the ab plane and 18000 along c, with a harmonic mean of 1.67. Their density-of-states mass, with all bands and valleys, is 3.57 mₑ. At the edge's own wavevector, the next band of its spin lies 0.35 eV higher. Among the states within 0.1 eV of the edge, that vertical distance falls to about 0.23 eV.", "Holes: 18.8 mₑ in the ab plane and 140 along c, with a harmonic mean of 26.4. Their density-of-states mass, with all bands and valleys, is 20.7 mₑ. At the edge's own wavevector, the next band of its spin lies 0.05 eV lower. Among the states within 0.1 eV of the edge, that vertical distance falls to zero.", "The magnetic cell is twice as large as the crystal's primitive cell. That folds the bands, so the next band can be the same one, brought from another wavevector."], "on_the_method": {"known_error": "We have no test on magnets or on bands as narrow as its holes', whose masses depend strongly on the functional and the U, and whose real carriers often hop as small polarons."}}, "run_times": {"this_property": ["r²SCAN+U+rVV10 single point with band energies, 5 runs (14 atoms, 120 k-points, spin-polarised): from 7 s (bands at 32 k-points) to 89 s (bands at 320 k-points) on 16 vCPUs, summing to 4.0 min.", "BoltzTraP2, band interpolation and Boltzmann transport (14 atoms, 10 bands, 441 irreducible k-points): 9 s on 4 vCPUs (Intel Xeon).", "Together these used 65 vCPU-minutes."]}}